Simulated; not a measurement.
{"formula": "Sr2LaWO6", "space_group": "P-1", "property": "band gap", "method": {"name": "HSE06, without phonons or spin–orbit coupling", "program": "dft", "known_error": "In our one test on a magnet of a 4d or 5d metal HSE06's gap was about 2 eV wider than the measured one, and in 44 magnetic insulators of 3d metals it missed by 0.7 eV on average."}, "notes": ["Whether the gap is direct is judged in the zone of the magnetic cell, which is twice as large as the crystal's primitive cell and folds its bands.", "Spin–orbit coupling, which is left out, may change this gap.", "An atomic sphere holds only a third to three quarters of a 4d or 5d ion's spin.", "The remaining notes are on the crystal's structure and ground state.", "The gap in r²SCAN+U may be too narrow, but a U on Mo or W can also open a gap in a crystal that is really a metal.", "The magnetic orders were compared without spin–orbit coupling, which is strong on W, and can change which is lowest.", "r²SCAN+U can choose the wrong magnetic order, or give one to a crystal that really has none."], "caution": "Some of these results are doubtful; see the notes after them.", "structure": {"cell": {"a": 5.881, "b": 6.056, "c": 8.432, "alpha": 90.45, "beta": 90.82, "gamma": 89.92}, "sites": [["Sr", "2i", 0.011, 0.5451, 0.7623], ["Sr", "2i", 0.4854, 0.055, 0.7606], ["La", "1a", 0, 0, 0], ["La", "1h", 0.5, 0.5, 0.5], ["W", "1b", 0, 0, 0.5], ["W", "1e", 0.5, 0.5, 0], ["O", "2i", 0.1, 0.0364, 0.2844], ["O", "2i", 0.169, 0.264, 0.5606], ["O", "2i", 0.2141, 0.3154, 0.9589], ["O", "2i", 0.265, 0.8239, 0.5506], ["O", "2i", 0.3231, 0.7795, 0.9481], ["O", "2i", 0.4016, 0.5396, 0.2362]], "relaxed_in": "r²SCAN+U (U = 3 eV on W)", "starting_structure": "a calculated one from the Alexandria database"}, "values": {"band_gap_eV": 0.54, "gap_type": "indirect", "least_direct_gap_eV": 0.61, "band_gap_with_spin_orbit_eV": null, "sizes_of_the_largest_moments_within_atomic_spheres_μB": {"W": 0.86}}, "ground_state": {"method": "r²SCAN+U", "program": "dft", "energy_above_hull_meV_per_atom": 84, "band_gap_eV": 0.77, "band_gap_with_spin_orbit_eV": 0.64, "magnetic_order": "antiferromagnetic"}, "notes_on_the_results": {"notes": ["HSE06 can hold up moments and open a false gap in a compound of a 4d or 5d metal that is really a metal, as many ruthenates and molybdates are.", "HSE06 with spin–orbit coupling isn't set up here for magnets. The change that the coupling makes in r²SCAN+U would leave a gap of 0.41 eV, but what it does to this partly filled shell there needn't hold in HSE06.", "The remaining notes are on the crystal's structure and ground state.", "The lowest calculated mixture of competing phases rests on the fitted energy of W, with which that metal's compounds are usually off by 0.1 eV for each of its atoms, and seldom by over 0.3. Alloys and other metal-rich compounds of W are left out in r²SCAN+U, and one of them might lower the mixture.", "The ground state's band edges weren't searched for again with spin–orbit coupling, so its gap with that may be too wide."]}, "run_times": {"this_property": ["HSE06 single point with band energies, 2 runs (40 atoms, 12 k-points, bands at 5 k-points, spin-polarised): 54 to 80 s each on 32 vCPUs (AMD EPYC).", "PBEsol+U single point, 2 runs (40 atoms, 8 k-points, spin-polarised): 18 to 36 s each on 4 vCPUs.", "PBEsol+U search for the lowest filling of the orbitals (40 atoms, 8 k-points, spin-polarised, light settings): 3.7 min on 4 vCPUs (AMD EPYC).", "Together these used 90 vCPU-minutes."]}}